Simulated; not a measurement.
{"formula": "AgGaTe2", "space_group": "P-4m2", "property": "effective masses", "method": {"name": "r²SCAN+rVV10 without spin–orbit coupling or phonons, as the bare bands' conductivity masses, averaged over each edge's carriers at 300 K", "program": "The DFT code and BoltzTraP2 26.3.1", "known_error": "Our tests don't cover masses that fail their checks, or that are from a gap under 0.1 eV."}, "notes": ["Carrier masses, by BoltzTraP2 on the DFT code's bands in r²SCAN+rVV10 without spin–orbit coupling, whose gap is 0.09 eV. They are averaged over the carriers in all of a band edge's valleys at 300 K, with one relaxation time. The figures in these notes are only a guide, and aren't given as values.", "The remaining notes are on the crystal's structure and ground state.", "r²SCAN+rVV10 puts Cu's and Ag's filled d levels too high, so such a compound's gap is typically 0.6 to 1.1 eV too narrow, and can close."], "caution": "Some of these results are doubtful; see the notes after them.", "values": {"electron_mass_mₑ": null, "hole_mass_mₑ": null}, "structure": {"cell": {"a": 4.306, "c": 6.51}, "sites": [["Ag", "1a", 0, 0, 0], ["Ga", "1c", 0.5, 0.5, 0.5], ["Te", "2g", 0, 0.5, 0.262]], "relaxed_in": "r²SCAN+rVV10", "starting_structure": "a calculated one from the Materials Project"}, "ground_state": {"method": "r²SCAN+rVV10", "program": "dft", "energy_above_hull_meV_per_atom": 32, "magnetic_order": "none"}, "notes_on_the_results": {"notes": ["Electrons, whose edge lies at Γ: 0.042 mₑ in the ab plane and 0.10 along c, with a harmonic mean of 0.052. Their density-of-states mass, with all bands and valleys, is 0.044 mₑ. At the edge's own wavevector, the next band lies 1.71 eV higher. Among the states within 0.1 eV of the edge, that vertical distance falls to about 1.63 eV.", "Holes, whose edge lies at Γ: 0.41 mₑ in the ab plane and 0.48 along c, with a harmonic mean of 0.43. Their density-of-states mass, with all bands and valleys, is 1.04 mₑ. Two bands meet at the edge.", "With a gap under 0.1 eV the masses are unsure, since a slight error in the levels could close it, or change a light mass greatly.", "The remaining notes are on the crystal's structure and ground state.", "The crystal lies 32 meV per atom above another structure of this formula, a measured one (COD 1509354) in space group I-42d."]}, "run_times": {"this_property": ["r²SCAN+rVV10 single point with band energies, 4 runs (4 atoms, 384 k-points): from 11 s (bands at 54 k-points) to 19 s (bands at 249 k-points) on 4 vCPUs (AMD EPYC), summing to 60 s.", "r²SCAN+rVV10 single point with band energies, 2 runs (4 atoms, 384 k-points, bands at 320 k-points): 6 to 9 s each on 16 vCPUs (AMD EPYC).", "BoltzTraP2, band interpolation and Boltzmann transport (4 atoms, 3 bands, 646 irreducible k-points): 21 s on 4 vCPUs (Intel Xeon).", "Together these used 9.4 vCPU-minutes."]}}